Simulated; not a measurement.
{"formula": "La3Au8Sn3", "space_group": "Immm", "property": "Bader charges", "method": {"name": "r²SCAN, with Bader's analysis of the density", "program": "our DFT code", "known_error": "In our tests on over 100 crystals, our DFT code's and VASP's mean charges of an element differed by 0.01 e in the median, and by about 0.3 e at most, in perchlorates, where our DFT code's match a calculation with all the electrons."}, "notes": ["A Bader charge is not an oxidation state: in a salt it's usually smaller, and in an alloy it also counts how the atoms share the space.", "Our own script averages the atoms' charges, and gives any maximum of the density on a bond between two like atoms of a non-metal or metalloid to those atoms.", "Electrons between the atoms, as in an electride, count as an atom's unless the density has a maximum there.", "The values leave out spin–orbit coupling."], "structure": {"cell": {"a": 4.644, "b": 10.083, "c": 13.838}, "sites": [["La", "2a", 0, 0, 0], ["La", "4i", 0, 0, 0.2999], ["Au", "8l", 0, 0.2849, 0.1381], ["Au", "8l", 0, 0.3662, 0.3344], ["Sn", "2d", 0.5, 0, 0.5], ["Sn", "4h", 0, 0.218, 0.5]], "relaxed_in": "r²SCAN", "starting_structure": "a calculated one from the Alexandria database"}, "values": {"mean_charges_e": {"La": 1.71, "Au": -0.71, "Sn": 0.19}, "mean_basin_volumes_Å3": {"La": 22.3, "Au": 23.7, "Sn": 22.5}}, "ground_state": {"method": "r²SCAN", "program": "our DFT code", "energy_above_hull_meV_per_atom": 58, "magnetic_order": "none"}, "notes_on_the_results": {"notes": ["The remaining notes are on the crystal's structure and ground state.", "Another structure of this formula, one from Alexandria in space group C2/m, lies 48 meV per atom below the crystal."]}, "run_times": {"this_property": ["Our DFT code, r²SCAN single point with Bader charges (14 atoms, 288 k-points): 18 s on 16 vCPUs (Intel Xeon)."]}}